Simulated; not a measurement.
{"formula": "YUS3", "space_group": "Pnma", "property": "band gap", "method": {"name": "HSE06, without phonons or spin–orbit coupling", "program": "dft", "known_error": "We have no test on such magnets, and in our tests on four magnetic dioxides of actinides HSE06 missed the measured gap by 0.3 eV on average."}, "notes": ["HSE06's band edges were sought on its k-mesh, at points where the ground state's bands lie at or near their edges, and where its own levels pointed to a narrower gap. So a place that symmetry doesn't fix is usually taken from those bands, and is only rough.", "HSE06 with spin–orbit coupling isn't set up here for magnets.", "Spin–orbit coupling, which is left out, splits a partly filled f shell, and may change this gap markedly.", "Coordinates of k are in the reciprocal axes of the conventional cell.", "The remaining notes are on the crystal's structure and ground state.", "A partly filled 5f shell has several states in r²SCAN, and a calculation can end in one that is up to 0.1 eV per atom above the lowest, with another gap and another ranking of the magnetic orders.", "The ground state's moments on uranium are the spins alone, without the orbital moments that spin–orbit coupling brings. The real moments on uranium, and their order, may be quite different, or they may vanish.", "r²SCAN puts the filled 5f levels of uranium too high and the empty ones too low, which can close a gap.", "r²SCAN can give a metal moments that are too large, or that the real one lacks, and can choose the wrong order."], "caution": "The crystal's structure or ground state is in some doubt; see the notes after the results.", "values": {"band_gap_eV": 0.35, "gap_type": "indirect, but nearly direct", "valence_top_at": "near k = (0, 0.19, 0.26)", "conduction_bottom_at": "near k = (0, 0.16, 0.15)", "least_direct_gap_eV": 0.36, "least_direct_gap_at": "near k = (0, 0.17, 0.21)", "band_gap_with_spin_orbit_eV": null}, "structure": {"cell": {"a": 7.397, "b": 3.946, "c": 15.287}, "sites": [["Y", "4c", 0.2347, 0.25, 0.0442], ["U", "4c", 0.354, 0.25, 0.7974], ["S", "4c", 0.1261, 0.25, 0.4358], ["S", "4c", 0.355, 0.25, 0.2178], ["S", "4c", 0.4888, 0.25, 0.6064]], "relaxed_in": "r²SCAN", "starting_structure": "a calculated one from the Alexandria database"}, "ground_state": {"method": "r²SCAN", "program": "dft", "energy_above_hull_meV_per_atom": 10, "band_gap_eV": 0.0, "band_gap_with_spin_orbit_eV": 0.0, "magnetic_order": "antiferromagnetic", "kind_of_order_is_decided_in_this_method": false}, "notes_on_the_results": {"notes": ["At their nearest, the two edges' k-points lie 0.06 Å⁻¹ apart.", "The remaining notes are on the crystal's structure and ground state.", "The magnetic order is undecided, since the lowest states are too close to rank with confidence.", "The ground state's bands, in r²SCAN, touch or overlap only slightly, and that functional can close a real gap.", "Spin–orbit coupling takes the ground state's density of states at the Fermi level from 0.12 to 0.20 per eV per atom."]}, "run_times": {"this_property": ["HSE06 single point with band energies, with its SCF unconverged, 2 runs (20 atoms, 32 k-points, bands at 9 k-points, spin-polarised): 3.6 to 6.8 min each on 32 vCPUs (Intel Xeon).", "PBEsol+U single point, 2 runs (20 atoms, 8 k-points, spin-polarised): 50 s to 6.0 min each on 4 vCPUs (Intel Xeon).", "PBEsol+U search for the lowest filling of the orbitals (20 atoms, 8 k-points, spin-polarised, light settings): 3.1 min on 4 vCPUs (Intel Xeon).", "HSE06 single point with band energies, 5 runs (20 atoms, 32 k-points, spin-polarised): from 21 min (bands at 9 k-points) to 26 min (bands at 15 k-points) on 32 vCPUs (Intel Xeon), summing to 1.9 h.", "Together these used 67 vCPU-hours."]}}